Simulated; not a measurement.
{"formula": "Sc2ZnSn", "space_group": "P4/mmm", "property": "electric field gradients and quadrupole couplings", "method": {"name": "r²SCAN", "program": "dft", "known_error": "In our tests on 74 crystals, none a known magnet or with a U, 83 quadrupole couplings lay typically 10% from the measured ones, but small ones can be far off, and in four salts with nearly degenerate d orbitals Fe's Mössbauer splittings were mostly 1.6 to 3 times too large."}, "notes": ["The gradients are for atoms at rest. Vzz is the tensor's principal value of largest size. A coupling is the size of eQVzz/h, for the isotope's tabulated quadrupole moment Q (Stone, IAEA, INDC(NDS)-0833, 2021).", "Spin–orbit coupling is left out, which can move the gradients at and beside Sn. In our tests it moved some heavy elements' by next to nothing, and Bi's in Bi₂Se₃ by over half.", "The gradients are those of the magnetic state, whose order, uneven filling of the orbitals or slight distortion can give a site a gradient or an asymmetry that the structure's symmetry forbids. Where it makes a site's atoms differ, the largest is given. An NQR line leaves out the hyperfine field of that order, which would split it.", "The remaining notes are on the crystal's structure and ground state.", "r²SCAN can give a metal moments that are too large, or that the real one lacks, and can choose the wrong order."], "caution": "Some of these results are doubtful; see the notes after them.", "values": {"sites": {"Sc": {"Vzz_1e21_V_per_m2": -1.41, "asymmetry": 0.65, "Vzz_axis": "at right angles to c", "isotope": "45Sc", "quadrupole_coupling_size_MHz": 7.52, "highest_NQR_line_MHz": 1.54}, "Zn": {"Vzz_1e21_V_per_m2": -5.69, "asymmetry": 0.0, "isotope": "67Zn", "quadrupole_coupling_size_MHz": 16.8, "highest_NQR_line_MHz": 5.04}, "Sn": {"Vzz_1e21_V_per_m2": -13.4, "asymmetry": 0.0}}}, "structure": {"cell": {"a": 4.434, "c": 4.152}, "sites": [["Sc", "2e", 0, 0.5, 0.5], ["Zn", "1a", 0, 0, 0], ["Sn", "1c", 0.5, 0.5, 0]], "relaxed_in": "r²SCAN", "starting_structure": "a calculated one from the Alexandria database"}, "ground_state": {"method": "r²SCAN", "program": "dft", "energy_above_hull_meV_per_atom": 99, "magnetic_order": "antiferromagnetic", "kind_of_order_is_decided_in_this_method": false}, "notes_on_the_results": {"notes": ["At Zn and Sn, a coarser mesh of k-points may change the gradient by up to a quarter, or by 0.04 × 10²¹ V/m² where it is small.", "The remaining notes are on the crystal's structure and ground state.", "The magnetic order is undecided, since the lowest states are too close to rank with confidence."]}, "run_times": {"this_property": ["r²SCAN single point with electric field gradients, 2 runs (8 atoms, spin-polarised): 25 s (1,152 k-points) and 40 s (2,366 k-points) on 16 vCPUs (Intel Xeon)."]}}